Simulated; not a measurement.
{"subject": "A step of wet etching: the Si–O bond of SiF₃–OPO(OH)₂, attacked in water by H₃O⁺ (hydrolysis), with 3 further water molecules", "context": "The cluster is a free molecule that stands for one site of phosphosilicate glass, with no lattice to hold it. The etchant is met in acid baths. Clusters and etchants are crossed systematically, so this needn't be a workable etch, and one step's rate isn't a film's etch rate.", "cluster_smiles": "O=P(O)(O)[O:2][Si:1](F)(F)F", "etchant_smiles": "[OH3+:3]", "numbered_atoms": "1 is the centre, 2 leaves it, and 3 or an atom like it attacks. Protons on N, O, S and halogens are free to move, so the names are of the starting forms.", "total_charge": 1, "method": {"search": "A learned potential (OrbMol-v2), with a correction for the solvent that we fitted to DFT, searched at random for the complexes, intermediates and saddles, with protons passing directly or by way of the other molecules. It kept only paths on which the named etchant breaks the named bond, though a water may bind the centre too, and which leave the cluster's other bonds whole. So an attack by another of the molecules, on another bond or on a capping group may be faster. Most of that search ran on a quicker network that we taught to copy the potential, which then refined the lowest. All structures are closed shells, so no path by way of radicals, or of the solid's own electrons and holes, was searched.", "structures_and_vibrations": "B3LYP-D4 in PySCF, in a C-PCM continuum of water with SMD's radii (but at least 2 Å for metals), then converged the lowest candidates, followed each saddle downhill to both its ends by relaxations in short steps, and gave the vibrations, by differences of its forces. Its basis is def2-SVP on H to F, and def2-TZVP on heavier atoms without the main groups' f functions, with diffuse functions on N, chalcogens and halogens. Every structure, vibration and energy here is from DFT or beyond. ", "energies": "Final energies are single points by PySCF, in the def2-TZVPD basis with density fitting, in SMD's continuum of water at 25 °C, with SMD18's radii for Br and I and at least 2 Å for each metal. Elements past Kr have def2's scalar-relativistic core potentials, and there is no other relativity, no spin–orbit coupling and no counterpoise correction. The second continuum is C-PCM, with 1.2 times the van der Waals radii (1.32 Å for H, and at least 2.4 Å for metals) and no surface tensions. The values in a vacuum are on the same structures. There most ions with two or more negative charges don't bind their last electrons, which only the basis holds in. CCSD(T) is a composite estimate of its basis limit in a vacuum, with ωB97M-V's solvation energy added: Hartree–Fock in quadruple zeta, MP2's correlation extrapolated from triple and quadruple zeta (both by PySCF), and Psi4's DLPNO-CCSD(T) less its local MP2 in triple zeta, with its normal cut-offs, but for a tight one on pairs and looser ones on triples. The bases are jun-cc-pV(n+d)Z for H, B to F and Al to Cl, cc-pwCVnZ for the d block, and aug-cc-pwCVnZ less its highest diffuse shell for the heavier p block, with core potentials from Cu on. The d block's outer cores and the heavier p block's d shells are correlated, and other cores are frozen. On 14 small reactions of ours, the local approximation was 0.014 eV (0.6% of their mean size) from canonical CCSD(T) on average, and at most 0.04 eV (3%), and bound every complex a little too weakly.", "charges_and_bond_orders": "Charges, Wiberg's bond orders (both in intrinsic atomic orbitals) and frontier levels are ωB97M-V's in SMD. Atoms are numbered by their lines in that point's own structure, and angles are in degrees.", "free_energies": "A free energy adds to each method's energy the zero-point and thermal terms of a rigid rotor and harmonic oscillator, with Grimme's free-rotor entropy for soft modes, at 1 mol/L. Each state is the lowest arrangement that was found for it, with no symmetry number or entropy of conformers, so values are for one bond. Changes of conformer and of hydrogen bonds, the moves of protons away from an intermediate's centre or within the reactants' and products' complexes, and a metal's uptake of water are all taken to be fast.", "barriers_and_rates": "The barrier is the largest rise in free energy along the path, from the separate reactants, their complex, or any intermediate that is reached before that rise's top. B3LYP-D4, with estimated thermal terms, judges which minima off the path are so reached. But where such a minimum seemed deep enough to raise the barrier, and its way in lay within about 30 kJ/mol of that top, ωB97M-V at 25 °C settles it for all methods. Every method's barrier is along the path that is lowest by ωB97M-V, which needn't be its own lowest. Rates are Eyring's, with no tunnelling or recrossing. The continuum is that of pure water at 25 °C at every temperature, which is a rough stand-in for a hot or concentrated bath, and its own entropy is counted in the energy. Bringing molecules together costs a gas's entropy here, so a barrier from the separate reactants probably grows too fast with temperature, by roughly 15 kJ/mol in 100 K, and these rates give no reliable activation energy."}, "known_errors": "These calculations missed their check against measurements, in every method. On 31 measured rates of molecules in water, ωB97M-V's barriers are 13 kJ/mol (17%) off on average, which is over a hundredfold in rate. It orders 49 of 53 clearly different pairs of molecules' rates rightly, but its differences are about as far off as the measured ones are large. Against 19 etch rates of Si, Ge and their compounds, each taken as one site's barrier, it's 27 kJ/mol (30%) off, and orders only 16 of 21 clear pairs rightly, so it doesn't predict selectivities. Its 22 activation energies are 30 kJ/mol (51%) too low on average. No molecule tested an oxidation, fluoride's attack on Si, or any bond of Si or Ge but Si–O, and nothing tested HfO₂, ZrO₂, a low-k film or any III–V compound but AlN. For Si–O bonds, ωB97M-V's barriers are 13 kJ/mol (19%) too high on average for four methylsiloxanes with H₃O⁺ and OH⁻, but 30 (30%) too low against six etch rates of silica. H₃O⁺ has to stay beside the bond, and one of its own few waters attacks, so its barrier is probably higher than in a bath. Water's own path also runs in such a bath, so a barrier above water's doesn't mean that this etchant slows the step. In our own tests, three new searches in place of the one, with an earlier and less thorough way of following them up, moved 102 barriers by 4 kJ/mol (6%) on average, 13 of them by over 10, and by at most 26. Converging and vibrating the structures again in a triple-zeta basis on every atom moved 21 smaller cases' barriers by 1.2 kJ/mol (1.4%) on average, and by at most 4. The forces leave out the grid's response. Adding it, on a finer grid, moved 34 structures' free energies by 0.3 kJ/mol on average (0.4% of a typical barrier), and by at most 3.", "separate_reactants": {"about": "The zero of every level is the cluster alone at 1 mol/L, and the etchant together with its waters at 1 mol/L, each in the continuum.", "cluster": {"centre": "Si6", "centre's_charge": 2.18, "centre's_neighbours": [{"atoms": "Si6–O5", "group": "O(P), which leaves", "length_ang": 1.604, "bond_order": 0.73, "charge": -0.98, "hydrogen_bonds_accepted": 0}, {"atoms": "Si6–F7", "group": "F", "length_ang": 1.577, "bond_order": 0.68, "charge": -0.56, "hydrogen_bonds_accepted": 0, "angle_from_the_leaving_atom": 111}, {"atoms": "Si6–F8", "group": "F", "length_ang": 1.576, "bond_order": 0.68, "charge": -0.56, "hydrogen_bonds_accepted": 0, "angle_from_the_leaving_atom": 109}, {"atoms": "Si6–F9", "group": "F", "length_ang": 1.578, "bond_order": 0.68, "charge": -0.56, "hydrogen_bonds_accepted": 0, "angle_from_the_leaving_atom": 112}], "highest_filled_eV": -11.696, "lowest_empty_eV": 0.515, "imaginary_modes_counted_as_real_per_cm": ["30i"]}, "etchant_with_its_waters": {"molecules": "H₃O⁺ + 3 H₂O", "highest_filled_eV": -12.24, "imaginary_modes_counted_as_real_per_cm": ["30i"]}}, "mechanism": "associative: the centre takes a new group, and the bond breaks afterwards", "lowest_path_found": [{"point": "the reactants' complex", "molecules": "SiH₂PO₄F₃ + H₃O⁺ + 3 H₂O", "free_energy_at_25_C_kJ_per_mol": {"ωB97M-V": 13.9, "PBE0-D3(BJ)": 7.0, "r²SCAN-D4": 3.9, "LC-ωPBE-D3(BJ)": 12.8, "ωB97M-V in C-PCM": 20.6}, "energy_without_thermal_terms_by_ωB97M-V_kJ_per_mol": -52.6, "centre": "Si6", "centre's_charge": 2.15, "centre's_neighbours": [{"atoms": "Si6–O5", "group": "O(P), which leaves", "length_ang": 1.596, "bond_order": 0.74, "charge": -0.98, "hydrogen_bonds_accepted": 0}, {"atoms": "Si6–F7", "group": "F", "length_ang": 1.576, "bond_order": 0.67, "charge": -0.56, "hydrogen_bonds_accepted": 0, "angle_from_the_leaving_atom": 111}, {"atoms": "Si6–F8", "group": "F", "length_ang": 1.584, "bond_order": 0.66, "charge": -0.56, "hydrogen_bonds_accepted": 0, "angle_from_the_leaving_atom": 109}, {"atoms": "Si6–F9", "group": "F", "length_ang": 1.578, "bond_order": 0.67, "charge": -0.56, "hydrogen_bonds_accepted": 0, "angle_from_the_leaving_atom": 114}]}, {"point": "saddle 1", "what": "Between the two ends of its descents, Si6–O11 forms.", "unstable_mode_per_cm": "106i", "that_mode_mostly_changes": ["Si6–O11"], "free_energy_at_25_C_kJ_per_mol": {"ωB97M-V": 26.8, "PBE0-D3(BJ)": 25.3, "r²SCAN-D4": 21.8, "LC-ωPBE-D3(BJ)": 29.0, "ωB97M-V in C-PCM": 37.9}, "energy_without_thermal_terms_by_ωB97M-V_kJ_per_mol": -52.0, "centre": "Si6", "centre's_charge": 2.09, "centre's_neighbours": [{"atoms": "Si6–O5", "group": "O(P), which leaves", "length_ang": 1.628, "bond_order": 0.69, "charge": -0.97, "hydrogen_bonds_accepted": 0}, {"atoms": "Si6–F7", "group": "F", "length_ang": 1.617, "bond_order": 0.62, "charge": -0.59, "hydrogen_bonds_accepted": 0, "angle_from_the_leaving_atom": 101}, {"atoms": "Si6–F8", "group": "F", "length_ang": 1.591, "bond_order": 0.66, "charge": -0.57, "hydrogen_bonds_accepted": 0, "angle_from_the_leaving_atom": 116}, {"atoms": "Si6–F9", "group": "F", "length_ang": 1.591, "bond_order": 0.65, "charge": -0.57, "hydrogen_bonds_accepted": 0, "angle_from_the_leaving_atom": 120}, {"atoms": "Si6–O11", "group": "OH₂", "length_ang": 2.211, "bond_order": 0.23, "charge": -0.67, "hydrogen_bonds_accepted": 1, "angle_from_the_leaving_atom": 80}]}, {"point": "intermediate 1", "what": "an adduct", "molecules": "SiH₅PO₅F₃⁺ + 3 H₂O", "free_energy_at_25_C_kJ_per_mol": {"ωB97M-V": 6.5, "PBE0-D3(BJ)": 4.7, "r²SCAN-D4": -0.4, "LC-ωPBE-D3(BJ)": 2.9, "ωB97M-V in C-PCM": 12.4}, "energy_without_thermal_terms_by_ωB97M-V_kJ_per_mol": -58.1, "centre": "Si6", "centre's_charge": 2.06, "centre's_neighbours": [{"atoms": "Si6–O5", "group": "O(P), which leaves", "length_ang": 1.77, "bond_order": 0.5, "charge": -0.97, "hydrogen_bonds_accepted": 0}, {"atoms": "Si6–F7", "group": "F", "length_ang": 1.658, "bond_order": 0.56, "charge": -0.63, "hydrogen_bonds_accepted": 0, "angle_from_the_leaving_atom": 176}, {"atoms": "Si6–F8", "group": "F", "length_ang": 1.618, "bond_order": 0.62, "charge": -0.59, "hydrogen_bonds_accepted": 0, "angle_from_the_leaving_atom": 91}, {"atoms": "Si6–F9", "group": "F", "length_ang": 1.616, "bond_order": 0.62, "charge": -0.59, "hydrogen_bonds_accepted": 0, "angle_from_the_leaving_atom": 89}, {"atoms": "Si6–O11", "group": "OH₂", "length_ang": 1.706, "bond_order": 0.59, "charge": -0.73, "hydrogen_bonds_accepted": 0, "angle_from_the_leaving_atom": 88}], "imaginary_modes_counted_as_real_per_cm": ["44i"]}, {"point": "saddle 2", "what": "Between the two ends of its descents, H18 moves from O10 to O1 and H20 moves from O11 to O13.", "unstable_mode_per_cm": "259i", "that_mode_mostly_changes": ["O13–H20", "O11–H20"], "free_energy_at_25_C_kJ_per_mol": {"ωB97M-V": 12.0, "PBE0-D3(BJ)": 4.8, "r²SCAN-D4": -0.2, "LC-ωPBE-D3(BJ)": 6.5, "ωB97M-V in C-PCM": 28.9}, "energy_without_thermal_terms_by_ωB97M-V_kJ_per_mol": -57.9, "centre": "Si6", "centre's_charge": 2.06, "centre's_neighbours": [{"atoms": "Si6–O5", "group": "O(P), which leaves", "length_ang": 1.744, "bond_order": 0.53, "charge": -0.98, "hydrogen_bonds_accepted": 0}, {"atoms": "Si6–F7", "group": "F", "length_ang": 1.619, "bond_order": 0.62, "charge": -0.59, "hydrogen_bonds_accepted": 0, "angle_from_the_leaving_atom": 91}, {"atoms": "Si6–F8", "group": "F", "length_ang": 1.624, "bond_order": 0.61, "charge": -0.59, "hydrogen_bonds_accepted": 0, "angle_from_the_leaving_atom": 92}, {"atoms": "Si6–F9", "group": "F", "length_ang": 1.666, "bond_order": 0.55, "charge": -0.63, "hydrogen_bonds_accepted": 0, "angle_from_the_leaving_atom": 174}, {"atoms": "Si6–O11", "group": "OH₂", "length_ang": 1.715, "bond_order": 0.58, "charge": -0.74, "hydrogen_bonds_accepted": 0, "angle_from_the_leaving_atom": 86}], "other_changing_bonds": [{"atoms": "O1–H18", "length_ang": 1.345, "bond_order": 0.3}, {"atoms": "O10–H18", "length_ang": 1.098, "bond_order": 0.53}, {"atoms": "O11–H20", "length_ang": 1.15, "bond_order": 0.46}, {"atoms": "O13–H20", "length_ang": 1.27, "bond_order": 0.36}]}, {"point": "intermediate 2", "what": "an adduct", "molecules": "SiH₄PO₅F₃ + H₃O⁺ + 2 H₂O", "free_energy_at_25_C_kJ_per_mol": {"ωB97M-V": -3.5, "PBE0-D3(BJ)": -5.6, "r²SCAN-D4": -7.8, "LC-ωPBE-D3(BJ)": -4.8, "ωB97M-V in C-PCM": 7.5}, "energy_without_thermal_terms_by_ωB97M-V_kJ_per_mol": -85.2, "centre": "Si6", "centre's_charge": 2.04, "centre's_neighbours": [{"atoms": "Si6–O5", "group": "O(P), which leaves", "length_ang": 1.803, "bond_order": 0.47, "charge": -0.96, "hydrogen_bonds_accepted": 0}, {"atoms": "Si6–F7", "group": "F", "length_ang": 1.672, "bond_order": 0.55, "charge": -0.63, "hydrogen_bonds_accepted": 0, "angle_from_the_leaving_atom": 179}, {"atoms": "Si6–F8", "group": "F", "length_ang": 1.625, "bond_order": 0.6, "charge": -0.59, "hydrogen_bonds_accepted": 0, "angle_from_the_leaving_atom": 90}, {"atoms": "Si6–F9", "group": "F", "length_ang": 1.622, "bond_order": 0.61, "charge": -0.59, "hydrogen_bonds_accepted": 0, "angle_from_the_leaving_atom": 88}, {"atoms": "Si6–O11", "group": "OH", "length_ang": 1.667, "bond_order": 0.68, "charge": -0.85, "hydrogen_bonds_accepted": 1, "angle_from_the_leaving_atom": 86}]}, {"point": "saddle 3", "what": "Between the two ends of its descents, Si6–O5 breaks and H19 moves from O13 to O1.", "unstable_mode_per_cm": "125i", "that_mode_mostly_changes": ["O5–Si6"], "free_energy_at_25_C_kJ_per_mol": {"ωB97M-V": 26.2, "PBE0-D3(BJ)": 24.3, "r²SCAN-D4": 19.4, "LC-ωPBE-D3(BJ)": 27.6, "ωB97M-V in C-PCM": 33.6}, "energy_without_thermal_terms_by_ωB97M-V_kJ_per_mol": -45.9, "centre": "Si6", "centre's_charge": 2.08, "centre's_neighbours": [{"atoms": "Si6–O5", "group": "O(P), which leaves", "length_ang": 2.243, "bond_order": 0.23, "charge": -0.96, "hydrogen_bonds_accepted": 1}, {"atoms": "Si6–F7", "group": "F", "length_ang": 1.623, "bond_order": 0.61, "charge": -0.6, "hydrogen_bonds_accepted": 0, "angle_from_the_leaving_atom": 177}, {"atoms": "Si6–F8", "group": "F", "length_ang": 1.593, "bond_order": 0.65, "charge": -0.57, "hydrogen_bonds_accepted": 0, "angle_from_the_leaving_atom": 80}, {"atoms": "Si6–F9", "group": "F", "length_ang": 1.594, "bond_order": 0.64, "charge": -0.57, "hydrogen_bonds_accepted": 0, "angle_from_the_leaving_atom": 80}, {"atoms": "Si6–O11", "group": "OH", "length_ang": 1.629, "bond_order": 0.74, "charge": -0.87, "hydrogen_bonds_accepted": 1, "angle_from_the_leaving_atom": 82}], "other_changing_bonds": [{"atoms": "O1–H19", "length_ang": 1.065, "bond_order": 0.58}, {"atoms": "O13–H19", "length_ang": 1.421, "bond_order": 0.24}], "other_imaginary_modes_counted_as_real_per_cm": ["32i"]}, {"point": "the products' complex", "molecules": "H₃PO₄ + SiHOF₃ + H₃O⁺ + 2 H₂O", "free_energy_at_25_C_kJ_per_mol": {"PBE0-D3(BJ)": 0.8, "r²SCAN-D4": 0.6}, "energy_without_thermal_terms_by_ωB97M-V_kJ_per_mol": -64.0, "centre": "Si6", "centre's_charge": 2.15, "centre's_neighbours": [{"atoms": "Si6–O5", "group": "O(P), which leaves", "length_ang": 5.07, "bond_order": 0, "charge": -1.01, "hydrogen_bonds_accepted": 1}, {"atoms": "Si6–F7", "group": "F", "length_ang": 1.584, "bond_order": 0.67, "charge": -0.56, "hydrogen_bonds_accepted": 0}, {"atoms": "Si6–F8", "group": "F", "length_ang": 1.589, "bond_order": 0.65, "charge": -0.56, "hydrogen_bonds_accepted": 0}, {"atoms": "Si6–F9", "group": "F", "length_ang": 1.581, "bond_order": 0.67, "charge": -0.56, "hydrogen_bonds_accepted": 0}, {"atoms": "Si6–O12", "group": "OH", "length_ang": 1.592, "bond_order": 0.82, "charge": -0.9, "hydrogen_bonds_accepted": 1}]}], "barrier": {"at_25_C_kJ_per_mol": {"ωB97M-V": 35.6, "PBE0-D3(BJ)": 29.9, "r²SCAN-D4": 28.1, "LC-ωPBE-D3(BJ)": 36.2, "ωB97M-V in C-PCM": 37.9}, "range_over_the_methods_kJ_per_mol": 9.8, "that_range_as_percent_of_ωB97M-V's_barrier": 28, "by_ωB97M-V_it_runs": "from intermediate 3, a side well that is reached more easily than that top, to saddle 3", "its_parts_by_ωB97M-V_kJ_per_mol": {"energy_in_a_vacuum": 33.3, "the_continuum": 15.4, "zero_point_energy": -9.0, "thermal_enthalpy": 1.1, "minus_T_times_entropy": -5.3}, "the_same_rise_by_the_structures'_B3LYP-D4_kJ_per_mol": 25.5}, "rates": [{"celsius": 25, "barrier_by_ωB97M-V_kJ_per_mol": 35.6, "log10_of_the_rate_per_second_with_1_mol_per_L_of_etchant": {"ωB97M-V": 6.6, "PBE0-D3(BJ)": 7.5, "r²SCAN-D4": 7.9, "LC-ωPBE-D3(BJ)": 6.5, "ωB97M-V in C-PCM": 6.1}}, {"celsius": 80, "barrier_by_ωB97M-V_kJ_per_mol": 39.3, "log10_of_the_rate_per_second_with_1_mol_per_L_of_etchant": {"ωB97M-V": 7.1, "PBE0-D3(BJ)": 7.3, "r²SCAN-D4": 7.8, "LC-ωPBE-D3(BJ)": 6.7, "ωB97M-V in C-PCM": 5.4}}, {"celsius": 160, "barrier_by_ωB97M-V_kJ_per_mol": 57.3, "log10_of_the_rate_per_second_with_1_mol_per_L_of_etchant": {"ωB97M-V": 6.0, "PBE0-D3(BJ)": 6.2, "r²SCAN-D4": 6.6, "LC-ωPBE-D3(BJ)": 5.8, "ωB97M-V in C-PCM": 4.7}}], "other_minima": [{"point": "intermediate 3", "what": "an adduct", "molecules": "SiH₇PO₆F₃⁺ + 2 H₂O", "free_energy_at_25_C_kJ_per_mol": {"ωB97M-V": -9.4, "PBE0-D3(BJ)": -1.8, "r²SCAN-D4": -8.7, "LC-ωPBE-D3(BJ)": -8.6, "ωB97M-V in C-PCM": 1.4}, "energy_without_thermal_terms_by_ωB97M-V_kJ_per_mol": -94.7, "centre": "Si6", "centre's_charge": 1.98, "centre's_neighbours": [{"atoms": "Si6–O5", "group": "O(P), which leaves", "length_ang": 1.795, "bond_order": 0.48, "charge": -0.95, "hydrogen_bonds_accepted": 0}, {"atoms": "Si6–F7", "group": "F", "length_ang": 1.665, "bond_order": 0.55, "charge": -0.63, "hydrogen_bonds_accepted": 0, "angle_from_the_leaving_atom": 176}, {"atoms": "Si6–F8", "group": "F", "length_ang": 1.665, "bond_order": 0.53, "charge": -0.63, "hydrogen_bonds_accepted": 0, "angle_from_the_leaving_atom": 89}, {"atoms": "Si6–F9", "group": "F", "length_ang": 1.658, "bond_order": 0.54, "charge": -0.63, "hydrogen_bonds_accepted": 0, "angle_from_the_leaving_atom": 88}, {"atoms": "Si6–O11", "group": "OH₂", "length_ang": 1.844, "bond_order": 0.43, "charge": -0.68, "hydrogen_bonds_accepted": 0, "angle_from_the_leaving_atom": 92}, {"atoms": "Si6–O13", "group": "OH₂", "length_ang": 1.852, "bond_order": 0.43, "charge": -0.68, "hydrogen_bonds_accepted": 0, "angle_from_the_leaving_atom": 87}]}], "ways_into_side_wells": [{"from": "intermediate 1", "to": "intermediate 3", "point": "saddle 4", "what": "Between the two ends of its descents, Si6–O13 forms.", "unstable_mode_per_cm": "61i", "that_mode_mostly_changes": ["Si6–O13"], "free_energy_at_25_C_kJ_per_mol": {"ωB97M-V": 19.5, "PBE0-D3(BJ)": 21.5, "r²SCAN-D4": 15.0, "LC-ωPBE-D3(BJ)": 18.9, "ωB97M-V in C-PCM": 21.2}, "energy_without_thermal_terms_by_ωB97M-V_kJ_per_mol": -52.8, "centre": "Si6", "centre's_charge": 2.04, "centre's_neighbours": [{"atoms": "Si6–O5", "group": "O(P), which leaves", "length_ang": 1.76, "bond_order": 0.51, "charge": -0.96, "hydrogen_bonds_accepted": 0}, {"atoms": "Si6–F7", "group": "F", "length_ang": 1.649, "bond_order": 0.57, "charge": -0.62, "hydrogen_bonds_accepted": 0, "angle_from_the_leaving_atom": 168}, {"atoms": "Si6–F8", "group": "F", "length_ang": 1.631, "bond_order": 0.6, "charge": -0.59, "hydrogen_bonds_accepted": 0, "angle_from_the_leaving_atom": 89}, {"atoms": "Si6–F9", "group": "F", "length_ang": 1.612, "bond_order": 0.61, "charge": -0.59, "hydrogen_bonds_accepted": 0, "angle_from_the_leaving_atom": 94}, {"atoms": "Si6–O11", "group": "OH₂", "length_ang": 1.734, "bond_order": 0.55, "charge": -0.71, "hydrogen_bonds_accepted": 0, "angle_from_the_leaving_atom": 86}, {"atoms": "Si6–O13", "group": "OH₂", "length_ang": 2.93, "bond_order": 0.05, "charge": -0.69, "hydrogen_bonds_accepted": 1, "angle_from_the_leaving_atom": 82}], "other_imaginary_modes_counted_as_real_per_cm": ["35i"]}], "net_reaction": {"about": "That bond's reaction with the neutral reagent, between separate molecules in the continuum with no explicit water, each at 1 mol/L but for water, which is pure. Against eight measured equilibria, ωB97M-V's net reactions are 28 kJ/mol (109%) too favourable for the four in which HF replaces a borate's OH, and 6 (47%) off on average for the rest.", "smiles": "O + O=P(O)(O)O[Si](F)(F)F >> O=P(O)(O)O + O[Si](F)(F)F", "free_energy_at_25_C_kJ_per_mol": {"ωB97M-V": -24.4, "PBE0-D3(BJ)": -24.0, "r²SCAN-D4": -24.9, "LC-ωPBE-D3(BJ)": -23.0, "CCSD(T)": -22.6, "ωB97M-V in C-PCM": -25.2}, "energy_without_thermal_terms_by_ωB97M-V_kJ_per_mol": -8.3}, "other_saddles_or_held_points": {"about": "These are the structures' own B3LYP-D4 energies, with no thermal terms, above the reactants' complex. None is on the paths above.", "list": [{"between": ["intermediate 3", "intermediate 2"], "is_a_saddle": true, "energy_kJ_per_mol": 10.3, "changing_bonds_ang": ["Si–O 2.27", "O–H 1.35", "O–H 1.10"]}, {"between": ["intermediate 2", "an adduct"], "is_a_saddle": true, "energy_kJ_per_mol": 18.7, "changing_bonds_ang": ["Si–O 2.77"]}, {"between": ["the products' complex", "intermediate 3"], "is_a_saddle": true, "energy_kJ_per_mol": 30.9, "changing_bonds_ang": ["O–H 1.04", "O–Si 2.34", "O–H 1.50"]}]}, "starts_in_the_search": 9498, "series": ["SiF₃ bound to a glass's dopant through O, in which what changes is the group that leaves", "SiF₃–OPO(OH)₂ with each etchant"], "structures_ang": {"the separate cluster": ["O -1.404 -1.510 0.203", "P -0.027 -1.081 0.462", "O 0.473 -1.067 1.950", "O 1.030 -1.966 -0.276", "O 0.243 0.414 -0.043", "Si -0.396 1.572 -0.949", "F -1.647 2.230 -0.248", "F 0.688 2.693 -1.175", "F -0.856 1.026 -2.356", "H -0.075 -0.574 2.588", "H 1.971 -1.737 -0.157"], "the reactants' complex": ["O -0.646 0.383 2.181", "P -1.071 -0.345 0.959", "O -0.250 -1.614 0.591", "O -2.549 -0.782 1.018", "O -0.934 0.636 -0.294", "Si -0.536 0.907 -1.815", "F -0.058 2.395 -2.020", "F -1.817 0.730 -2.729", "F 0.544 -0.098 -2.376", "O 1.043 2.257 1.841", "O 2.320 -1.334 0.374", "O -3.543 -1.943 -1.007", "O 2.022 1.314 -0.234", "H 0.762 -1.526 0.533", "H -2.941 -1.268 0.190", "H 1.691 2.296 2.568", "H 1.535 1.904 0.962", "H 2.809 1.746 -0.602", "H 2.699 -1.902 -0.318", "H 2.819 -1.540 1.182", "H -3.055 -2.751 -1.236", "H -3.465 -1.373 -1.790", "H 2.272 0.377 -0.045", "H 0.350 1.531 2.068"], "saddle 1": ["O -0.951 -1.964 0.881", "P -1.586 -0.632 0.900", "O -1.207 0.334 2.056", "O -3.148 -0.777 0.991", "O -1.264 0.191 -0.419", "Si -1.256 -0.009 -2.035", "F -2.435 -1.100 -2.215", "F -1.886 1.179 -2.884", "F -0.082 -0.825 -2.732", "O 2.161 0.264 -0.074", "O 0.419 1.419 -1.826", "O 1.288 1.088 2.274", "O 1.550 -2.151 -0.137", "H -0.239 0.616 2.147", "H -3.663 0.050 1.028", "H 1.927 -0.775 -0.102", "H 1.581 0.720 -0.743", "H 1.881 0.608 0.831", "H 0.167 2.270 -1.423", "H 0.865 1.649 -2.661", "H 1.369 2.047 2.417", "H 1.745 0.672 3.026", "H 0.644 -2.185 0.265", "H 2.120 -2.689 0.435"], "intermediate 1": ["O 1.848 -1.152 -1.647", "P 2.106 -0.931 -0.132", "O 3.651 -0.876 0.080", "O 1.701 -2.142 0.717", "O 1.429 0.363 0.282", "Si 0.259 1.214 1.301", "F -0.903 2.029 2.158", "F 0.328 0.037 2.408", "F 1.302 2.441 1.429", "O -3.099 2.117 -0.106", "O -0.828 1.137 -0.012", "O -0.337 0.089 -2.346", "O -0.754 -2.611 0.906", "H 4.133 -0.199 -0.430", "H -0.615 0.727 -0.916", "H -3.668 1.802 0.617", "H -0.978 -3.552 0.814", "H 1.011 -0.710 -2.008", "H -1.804 1.574 -0.005", "H -0.225 0.760 -3.041", "H 0.678 -2.364 0.806", "H -1.064 -0.485 -2.645", "H -3.079 3.084 -0.012", "H -1.091 -2.350 1.780"], "saddle 2": ["O -1.711 -1.494 0.192", "P -0.648 -1.251 1.226", "O 0.569 -2.222 1.155", "O -1.192 -1.566 2.672", "O -0.066 0.172 1.164", "Si -0.532 1.840 1.369", "F 0.324 1.938 2.739", "F -2.099 1.438 1.511", "F -0.902 3.464 1.422", "O -1.514 -0.609 -2.076", "O 0.225 2.116 -0.145", "O 2.345 -1.485 -0.636", "O 0.924 0.455 -1.758", "H 1.277 -1.980 0.477", "H -2.114 -1.298 2.840", "H -2.169 0.097 -2.222", "H -0.608 -0.185 -2.102", "H -1.632 -1.000 -1.056", "H 0.239 3.020 -0.505", "H 0.597 1.330 -0.897", "H 3.182 -1.188 -0.239", "H 2.589 -2.188 -1.262", "H 1.513 -0.258 -1.362", "H 1.404 0.853 -2.505"], "intermediate 2": ["O 2.312 -0.582 -0.406", "P 1.439 -0.564 0.873", "O 2.412 -0.620 2.094", "O 0.648 -1.877 1.066", "O 0.560 0.667 0.840", "Si -0.691 1.555 1.787", "F -1.863 2.396 2.632", "F -0.829 0.279 2.784", "F 0.441 2.652 2.171", "O 1.191 0.402 -2.531", "O -1.546 1.660 0.359", "O -1.281 0.127 -1.666", "O -1.406 -2.219 -0.481", "H 3.082 0.087 2.145", "H -1.381 0.774 -0.876", "H 1.437 1.328 -2.699", "H -1.340 -3.000 -1.058", "H 1.907 -0.191 -1.253", "H -2.394 2.129 0.408", "H -0.350 0.240 -2.040", "H -0.161 -2.036 0.470", "H -1.346 -0.803 -1.279", "H 1.396 -0.080 -3.351", "H -2.240 -2.324 0.010"], "saddle 3": ["O 0.776 -0.282 2.191", "P -0.661 -0.565 1.733", "O -0.911 -1.993 2.339", "O -1.673 0.414 2.419", "O -0.853 -0.511 0.232", "Si -1.870 0.894 -1.190", "F -2.569 1.872 -2.281", "F -2.319 -0.505 -1.806", "F -0.350 1.273 -1.483", "O 2.676 -0.149 -1.525", "O -2.577 1.427 0.179", "O 0.776 -1.815 -1.259", "O 2.238 1.219 0.856", "H -1.820 -2.334 2.256", "H -2.172 0.942 1.734", "H 2.416 0.802 -0.020", "H 3.566 -0.539 -1.576", "H 2.577 0.383 -2.333", "H 1.376 0.379 1.610", "H -3.208 2.163 0.103", "H 1.583 -1.176 -1.389", "H 1.089 -2.622 -0.810", "H 1.806 2.067 0.662", "H 0.106 -1.345 -0.641"], "the products' complex": ["O -2.305 -0.640 0.690", "P -1.218 -0.690 1.820", "O -0.554 0.726 1.903", "O -2.161 -0.827 3.071", "O -0.225 -1.795 1.688", "Si -0.874 1.955 -1.662", "F -1.096 2.487 -3.138", "F 0.592 2.412 -1.254", "F -1.893 2.721 -0.727", "O 1.753 -1.457 0.139", "O 1.912 1.017 0.981", "O -1.108 0.387 -1.510", "O 0.628 -1.410 -2.243", "H 0.397 0.823 1.592", "H -1.709 -1.004 3.915", "H 1.391 -1.468 -0.803", "H 0.957 -1.678 0.760", "H 1.963 -0.497 0.368", "H 2.609 1.243 1.619", "H 1.922 1.719 0.308", "H 0.233 -2.260 -2.504", "H -0.455 -0.309 -1.848", "H 1.201 -1.147 -2.984", "H -1.959 -0.308 -0.181"], "intermediate 3": ["O -0.770 1.743 -1.187", "P -1.499 0.669 -0.350", "O -1.897 1.299 1.003", "O -2.834 0.389 -1.114", "O -0.717 -0.620 -0.210", "Si 0.877 -1.293 0.267", "F 2.372 -1.950 0.591", "F 1.468 0.257 0.411", "F 0.184 -2.799 0.207", "O -0.206 1.157 2.966", "O 0.447 -1.219 2.058", "O 0.826 0.790 -2.991", "O 1.281 -1.360 -1.540", "H -1.226 1.305 1.766", "H 1.617 1.333 -3.154", "H 0.508 1.817 2.972", "H 1.133 -0.551 -2.124", "H -0.165 1.421 -1.937", "H -0.195 -1.871 2.390", "H 0.246 -0.325 2.478", "H 0.430 0.624 -3.864", "H -3.421 -0.291 -0.734", "H -0.616 1.195 3.847", "H 2.159 -1.721 -1.751"], "saddle 4": ["O 2.030 -1.066 -1.785", "P 2.101 -1.022 -0.237", "O 3.603 -1.156 0.149", "O 1.451 -2.247 0.427", "O 1.473 0.281 0.232", "Si 0.301 1.045 1.301", "F -0.994 1.501 2.215", "F 0.905 0.184 2.547", "F 1.052 2.471 1.276", "O -3.219 1.574 -0.037", "O -0.785 0.991 -0.050", "O -0.145 0.194 -2.483", "O -0.829 -1.658 1.316", "H 4.233 -0.567 -0.309", "H -0.528 0.695 -0.979", "H -3.713 1.078 0.637", "H -1.578 -1.922 0.756", "H 1.209 -0.613 -2.173", "H -1.799 1.253 0.004", "H -0.016 0.938 -3.097", "H 0.488 -2.107 0.796", "H -0.839 -0.358 -2.883", "H -3.377 2.510 0.171", "H -1.024 -2.000 2.203"]}, "run_times": ["search by a learned potential (OrbMol-v2) plus a model of solvation (24 atoms): 765 s on 32 vCPUs (Intel Xeon).", "convergence of saddles, with the descents to their ends, by B3LYP-D4 in C-PCM water, in PySCF, 7 runs (24 atoms): 504 to 1,823 s each on 8 vCPUs (AMD EPYC).", "relaxation of the lowest candidates by B3LYP-D4 in C-PCM water, in PySCF, 6 runs (24 atoms): 115 to 524 s each on 8 vCPUs (AMD EPYC, Intel Xeon).", "vibrations by B3LYP-D4 in C-PCM water, in PySCF, 11 runs (11 to 24 atoms): 85 to 1,204 s each on 16 vCPUs (AMD EPYC, Intel Xeon).", "def2-TZVPD single points in PySCF, in four functionals in SMD water, and in ωB97M-V also in C-PCM and a vacuum, 16 runs (3 to 24 atoms): 18 to 1,404 s each on 4 vCPUs (AMD EPYC, Intel Xeon).", "search by a learned potential (OrbMol-v2) plus a model of solvation, 3 runs (11 to 13 atoms): 78 to 310 s each on 16 vCPUs (AMD EPYC, Intel Xeon).", "relaxation of the lowest candidates by B3LYP-D4 in C-PCM water, in PySCF, 5 runs (3 to 13 atoms): 16 to 437 s each on 4 vCPUs (AMD EPYC).", "vibrations by B3LYP-D4 in C-PCM water, in PySCF, 4 runs (3 to 13 atoms): 7 to 149 s each on 4 vCPUs (AMD EPYC, Intel Xeon).", "search by a learned potential (OrbMol-v2) plus a model of solvation, 3 runs (3 to 8 atoms): 10 to 161 s each on 4 vCPUs (AMD EPYC)."]}